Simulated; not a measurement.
{"formula": "SrZnB2O5", "space_group": "C2", "property": "refractive index and optical absorption", "method": {"name": "r²SCAN by independent particles, moved to HSE06's gap, without excitons, local fields, phonons or spin–orbit coupling", "program": "dft", "known_error": "In our tests on 54 crystals with direct gaps over 1.2 eV, it missed the refractive index measured below the gap by 3% on average, while Abbe numbers were about a quarter too high, and absorption near the edge was often only half the measured."}, "notes": ["The remaining notes are on the crystal's structure and ground state.", "The gap in r²SCAN is typically 20 to 30% too narrow, by our tests."], "values": {"refractive_index_at_long_wavelengths": 1.66, "electronic_permittivity": 2.77, "refractive_index_at_589_nm": 1.68, "refractive_index_at_589_nm_by_polarisation": {"at 29° from c": 1.63, "at 21° from a": 1.7, "along b": 1.71}, "birefringence_at_long_wavelengths": 0.072, "birefringence_at_589_nm": 0.075, "abbe_number": 65, "onset_of_direct_absorption_at_1_per_μm_eV": 6.13, "onset_above_band_gap_eV": 0.59, "onset_of_direct_absorption_at_10_per_μm_eV": 7.64, "direct_absorption_at_589_nm_per_μm": 0, "efficiency_of_an_ideal_solar_cell_0.5_μm_thick_by_direct_absorption_percent": 0.0}, "structure": {"cell": {"a": 6.214, "b": 9.062, "c": 3.816, "beta": 98.05}, "sites": [["Sr", "2a", 0, 0, 0], ["Zn", "2b", 0, 0.4157, 0.5], ["B", "4c", 0.1789, 0.7046, 0.3702], ["O", "2b", 0, 0.7716, 0.5], ["O", "4c", 0.1991, 0.2922, 0.8123], ["O", "4c", 0.226, 0.5591, 0.4235]], "relaxed_in": "r²SCAN", "starting_structure": "a calculated one, made by putting other elements into a structure from the Materials Project or the Crystallography Open Database and relaxing it with the learned potential PET-OMat"}, "ground_state": {"method": "r²SCAN", "program": "dft", "energy_above_hull_meV_per_atom": 23, "magnetic_order": "none"}, "notes_on_the_results": {"notes": ["Every transition is moved up by 1.32 eV, which makes the least direct gap 6.06 eV, as in HSE06. The band gap in HSE06 is 5.54 eV, and without phonons nothing is absorbed between the two.", "The transition across r²SCAN's least direct gap, at Γ, is weak: its Kane energy 2|p|²/m is 0.62 eV, as a mean over polarisations. The first transition at that point whose mean Kane energy is 1 eV or more lies 2.93 eV higher.", "Some polarisation reaches 1 per μm at 6.07 eV, and at 6.48 eV all of them do, a spread of 0.41 eV. The first polarisation lies at 16° from c and the last at 35° from a, 79° apart.", "Up to 13 eV, the mean ε₂, smoothed, has peaks of 3.4 at 10.1 eV and 3.2 at 11.4 eV.", "The onsets share the error of HSE06's gap. In our tests on crystals other than halides to which it gave 4 to 6 eV, HSE06 missed 14 measured band gaps by 0.4 eV on average, nearly always too narrow, and 28 edges of absorption by as much, either way."]}, "run_times": {"this_property": ["HSE06 single point with band energies (9 atoms, 54 k-points, bands at 5 k-points): 20 s on 16 vCPUs (AMD EPYC).", "r²SCAN single point with independent-particle optics, 2 runs (9 atoms, 175 k-points): 19 s (1 k-point for the optics, 22 empty bands) and 2.7 min (30 empty bands) on 4 vCPUs (AMD EPYC).", "Together these used 17 vCPU-minutes."]}}